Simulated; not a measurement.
{"formula": "Zn3Al2SeS5", "space_group": "R3", "property": "infrared spectrum", "method": {"name": "r²SCAN, from the harmonic vibrations at Γ and the Born charges", "program": "dft", "known_error": "In our tests of r²SCAN on 200 measured infrared and Raman lines of 41 crystals, half of the frequencies were within 1.6% and nine in ten within 7%, soft ones worst, but no intensity was compared with a measurement."}, "notes": ["By symmetry, the optical modes are 10A + 10E, seen in both Raman and infrared spectra.", "Only a few kinds of bond are examined in naming a mode's motion, so it may also stretch others.", "The lines are at their harmonic, transverse frequencies. Stability away from Γ wasn't calculated. Intensities are areas, averaged over directions and for a mole of the formula as it's written. A relative one has the largest as 100. Brackets give the direction of the field that is absorbed. Only the main shares of the kinetic energy are given.", "The remaining notes are on the crystal's structure and ground state.", "The gap in r²SCAN is typically 20 to 30% too narrow, by our tests."], "structure": {"cell": {"a": 6.637, "c": 18.379}, "sites": [["Zn", "9b", 0.0062, 0.3238, 0], ["Al", "3a", 0, 0, 0.165], ["Al", "3a", 0, 0, 0.5028], ["Se", "3a", 0, 0, 0.9435], ["S", "3a", 0, 0, 0.2894], ["S", "3a", 0, 0, 0.6277], ["S", "9b", 0.0244, 0.336, 0.1271]], "relaxed_in": "r²SCAN", "starting_structure": "a calculated one, made by putting other elements into a structure from the Materials Project or the Crystallography Open Database and relaxing it with the learned potential PET-OMat"}, "values": {"infrared_active_lines": 20, "strongest_line_cm-1": 438, "its_intensity_km_per_mol": 1140, "total_intensity_km_per_mol": 3918, "highest_polar_longitudinal_frequency_cm-1": 477, "lines": [{"frequency_cm-1": 79, "symmetry": "E (⊥ c)", "relative_intensity": 0, "raman_active": true, "kinetic_energy": "Zn 43%, S 28%, Se 16%"}, {"frequency_cm-1": 91, "symmetry": "A (∥ c)", "relative_intensity": 2, "raman_active": true, "kinetic_energy": "Se 45%, Zn 31%, S 16%"}, {"frequency_cm-1": 95, "symmetry": "E (⊥ c)", "relative_intensity": 3, "raman_active": true, "kinetic_energy": "Zn 51%, S 37%"}, {"frequency_cm-1": 108, "symmetry": "E (⊥ c)", "relative_intensity": 0, "raman_active": true, "kinetic_energy": "Zn 81%"}, {"frequency_cm-1": 120, "symmetry": "A (∥ c)", "relative_intensity": 0, "raman_active": true, "kinetic_energy": "Zn 60%, S 23%, Al 17%"}, {"frequency_cm-1": 165, "symmetry": "A (∥ c)", "relative_intensity": 0, "raman_active": true, "kinetic_energy": "S 72%, Zn 20%"}, {"frequency_cm-1": 191, "symmetry": "E (⊥ c)", "relative_intensity": 3, "raman_active": true, "kinetic_energy": "S 68%, Al 30%"}, {"frequency_cm-1": 213, "symmetry": "A (∥ c)", "relative_intensity": 0, "raman_active": true, "kinetic_energy": "S 37%, Zn 30%, Al 20%"}, {"frequency_cm-1": 226, "symmetry": "A (∥ c)", "relative_intensity": 12, "raman_active": true, "kinetic_energy": "Zn 49%, S 36%", "motion": "stretches Zn–S"}, {"frequency_cm-1": 236, "symmetry": "E (⊥ c)", "relative_intensity": 30, "raman_active": true, "kinetic_energy": "Se 49%, Zn 39%"}, {"frequency_cm-1": 239, "symmetry": "A (∥ c)", "relative_intensity": 11, "raman_active": true, "kinetic_energy": "Zn 64%, Se 17%"}, {"frequency_cm-1": 262, "symmetry": "E (⊥ c)", "relative_intensity": 32, "raman_active": true, "kinetic_energy": "S 80%", "motion": "stretches Zn–S"}, {"frequency_cm-1": 282, "symmetry": "E (⊥ c)", "relative_intensity": 13, "raman_active": true, "kinetic_energy": "S 71%, Zn 19%", "motion": "stretches Zn–S"}, {"frequency_cm-1": 310, "symmetry": "E (⊥ c)", "relative_intensity": 0, "raman_active": true, "kinetic_energy": "S 85%", "motion": "stretches Zn–S"}, {"frequency_cm-1": 341, "symmetry": "A (∥ c)", "relative_intensity": 14, "raman_active": true, "kinetic_energy": "S 94%", "motion": "stretches Zn–S"}, {"frequency_cm-1": 366, "symmetry": "A (∥ c)", "relative_intensity": 2, "raman_active": true, "kinetic_energy": "S 90%", "motion": "stretches Al–S"}, {"frequency_cm-1": 415, "symmetry": "A (∥ c)", "relative_intensity": 13, "raman_active": true, "kinetic_energy": "Al 53%, S 47%", "motion": "stretches Al–S"}, {"frequency_cm-1": 423, "symmetry": "A (∥ c)", "relative_intensity": 68, "raman_active": true, "kinetic_energy": "Al 61%, S 38%", "motion": "stretches Al–S"}, {"frequency_cm-1": 424, "symmetry": "E (⊥ c)", "relative_intensity": 38, "raman_active": true, "kinetic_energy": "Al 71%, S 29%", "motion": "stretches Al–S"}, {"frequency_cm-1": 438, "symmetry": "E (⊥ c)", "relative_intensity": 100, "raman_active": true, "kinetic_energy": "Al 50%, S 50%", "motion": "stretches Al–S"}]}, "ground_state": {"method": "r²SCAN", "program": "dft", "energy_above_hull_meV_per_atom": 28, "magnetic_order": "none"}, "notes_on_the_results": {"notes": ["The Born charges, as means over directions and each element's atoms, are 1.95 for Zn, 2.63 for Al, −1.54 for Se and −1.92 for S. A line's dipole needn't follow from the mean Born charges, since their principal values run from −1.80 to −1.01 for Se and from −2.40 to −0.97 for S."]}, "run_times": {"this_property": ["r²SCAN DFPT Γ-point phonons, permittivity and Born charges with their ground state (11 atoms, 4×4×4 k-mesh, further k-points of its own for the field's response): 40 s on 16 vCPUs (AMD EPYC)."]}}